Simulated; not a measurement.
{"formula": "NiGeF6", "space_group": "P-31c", "property": "lattice thermal conductivity", "of": {"temperature_K": 300}, "method": {"name": "the phonons' Boltzmann equation with three-phonon, four-phonon and isotope scattering but none by spins, and wave-like tunnelling between branches, on forces from r²SCAN+U", "program": "The DFT code, phono3py 4.13 and FourPhonon 1.3, with our own scripts for the force constants", "known_error": "In our test of r²SCAN near 300 K on 44 crystals that are bonded in three dimensions, it lay typically 13% above single crystals' measured values and 50% above polycrystals', and one in ten was off by a factor of 2. None of those was a metal or a magnet, or held hydrogen."}, "notes": ["The crystal is taken as perfectly ordered, and any mixing of its elements on one kind of site, as in a solid solution, would usually lower the conductivity, and greatly if their masses differ widely.", "The conductivity is a mean over directions, for the perfect lattice as it is at 0 K, whether or not that survives to this temperature.", "The force constants were fitted to the forces in 84 randomly displaced supercells, with Born charges found by perturbation theory with PBEsol+U, on the crystal as relaxed in that, with a U of 6.2 eV on Ni.", "The forces are those of the antiferromagnetic state that was calculated, at 0 K. Heat that the spins carry is left out, and so is their scattering of phonons. That scattering would lower the lattice's part, above all where the spins are disordered. In our test at 300 K, MnF₂, MnO and MnTe, and NiO and Fe₂O₃ with a U, came out at 0.7 to 1.4 times their measured conductivities, but Cr₂O₃ at 3.4 times.", "The strongest bonds set the cubic forces' share, which says little of a loosely held atom.", "The carriers' medians are weighted by the heat that each mode carries, and that of the free path needn't be the product of the other two. These medians follow whichever modes still carry the heat, so more scattering can raise them.", "Branches are counted from the lowest at each wavevector.", "The phonons' mesh has 405 wavevectors, and a listed mode's share of the heat is that of all its equivalent wavevectors together. The modes nearest Γ also stand for the longer waves that the mesh misses, so their shares, and those of the lowest frequencies, depend on the mesh.", "Tunnelling between branches is in the conductivity, and is left out of the shares of the heat and of the medians.", "The heat capacity and the diffusivity too are the vibrations' alone.", "Wavevectors q are in the reciprocal axes of the conventional cell.", "The remaining notes are on the crystal's structure and ground state.", "In our tests on five chlorides and bromides, the gap in r²SCAN with a U was up to 1.5 eV too narrow. We have tested no fluoride, whose gap may be several eV too narrow.", "r²SCAN+U can choose the wrong magnetic order, or give one to a crystal that really has none."], "caution": "The crystal's structure or ground state is in some doubt; see the notes after the results.", "structure": {"cell": {"a": 4.785, "c": 8.95}, "sites": [["Ni", "2c", "1/3", "2/3", 0.25], ["Ge", "2b", 0, 0, 0], ["F", "12i", 0.011, 0.313, 0.1166]], "relaxed_in": "r²SCAN+U (U = 2.4 eV on Ni)", "starting_structure": "a calculated one from the Alexandria database"}, "values": {"conductivity_W_per_m_K": 8.9, "conductivity_by_axis_W_per_m_K": {"a": 8.1, "b": 8.1, "c": 10}, "isotopically_pure_conductivity_W_per_m_K": 9.0, "conductivity_in_100_nm_grains_W_per_m_K": 6.0, "conductivity_by_axis_within_one_100_nm_grain_W_per_m_K": {"a": 5.2, "b": 5.2, "c": 7.4}, "frequency_below_which_heat_is_carried_in_100_nm_grains_cm-1": {"50%": 83, "90%": 201}, "percent_of_heat_by_the_lowest_three_branches_in_100_nm_grains": 63, "lattice_thermal_diffusivity_mm2_per_s": 3.0, "isochoric_heat_capacity_MJ_per_m3_K": 2.97, "heat_carriers": {"median_free_path_nm": 36, "median_speed_km_per_s": 2.8, "median_lifetime_ps": 11, "percent_of_heat_capacity_that_carries_half_the_heat": 1.3}, "frequency_below_which_heat_is_carried_cm-1": {"50%": 64, "90%": 158}, "percent_of_heat_by_frequency_cm-1": {"0 to 25": 6, "25 to 50": 28, "50 to 75": 23, "75 to 100": 20, "100 to 125": 9, "125 to 150": 4, "150 to 175": 2, "175 to 200": 2, "200 to 225": 1, "225 to 250": 1, "over 250": 4}, "percent_of_heat_by_branch": {"1": 31, "2": 21, "3": 22, "4": 5, "5": 6, "6": 3, "7 to 48": 12}, "modes_that_carry_the_most_heat": [{"branch": 1, "at": "q = (1/9, 0, 1/5)", "equivalent_wavevectors": 12, "frequency_cm-1": 32, "speed_km_per_s": 2.8, "lifetime_ps": 67, "percent_of_heat": 6.3}, {"branch": 1, "at": "q = (1/9, 0, 0)", "equivalent_wavevectors": 6, "frequency_cm-1": 23, "speed_km_per_s": 2.5, "lifetime_ps": 110, "percent_of_heat": 5.7}, {"branch": 3, "at": "q = (1/9, 0, 0)", "equivalent_wavevectors": 6, "frequency_cm-1": 41, "speed_km_per_s": 4.5, "lifetime_ps": 36, "percent_of_heat": 5.4}, {"branch": 2, "at": "q = (1/9, 0, 1/5)", "equivalent_wavevectors": 12, "frequency_cm-1": 37, "speed_km_per_s": 3.6, "lifetime_ps": 27, "percent_of_heat": 4.5}, {"branch": 3, "at": "q = (1/9, 0, 1/5)", "equivalent_wavevectors": 12, "frequency_cm-1": 62, "speed_km_per_s": 5.1, "lifetime_ps": 9.6, "percent_of_heat": 3.1}, {"branch": 3, "at": "q = (0, 0, 1/5)", "equivalent_wavevectors": 2, "frequency_cm-1": 41, "speed_km_per_s": 5.4, "lifetime_ps": 44, "percent_of_heat": 2.9}, {"branch": 2, "at": "q = (1/9, 0, 0)", "equivalent_wavevectors": 6, "frequency_cm-1": 33, "speed_km_per_s": 3.6, "lifetime_ps": 25, "percent_of_heat": 2.4}, {"branch": 1, "at": "q = (1/9, 0, 2/5)", "equivalent_wavevectors": 12, "frequency_cm-1": 50, "speed_km_per_s": 3.0, "lifetime_ps": 17, "percent_of_heat": 1.5}], "heat_capacity_weighted_anharmonic_linewidth_percent_of_frequency": 1.8, "cubic_forces_at_classical_thermal_displacements_percent_of_harmonic": 16, "four_phonon_percent_of_heat_carrying_phonons_scattering": 7, "tunnelling_percent_of_conductivity": 5}, "ground_state": {"method": "r²SCAN+U", "program": "dft", "energy_above_hull_meV_per_atom": 15, "magnetic_order": "antiferromagnetic"}, "notes_on_the_results": {"notes": ["The conductivity would be 7% higher without four-phonon scattering, and unchanged in the relaxation-time approximation.", "Our own correction for the longest sound waves, which phono3py's mesh samples poorly, gives 13% of the conductivity.", "The grains' walls are taken to scatter every phonon. The conductivity in grains includes 0.40 W/(m K) of tunnelling, which was calculated again with the walls' scattering added to the modes' widths. The values by axis within one grain include tunnelling.", "Tunnelling isn't calculated again for the mean values without four-phonon scattering and with one isotope of each element, but is held at 0.40 W/(m K).", "By the fitted force constants, the lowest optical mode at Γ is 111 cm⁻¹, moving the atoms mostly perpendicular to c, with 62% of its kinetic energy on F and 38% on Ge; and the lowest mode of the waves that double the cell, at A, is 64 cm⁻¹, moving the atoms mostly perpendicular to c, with 51% of its kinetic energy on F, 29% on Ge and 20% on Ni. A mode can be low because its atoms are heavy, so these shares needn't show which atom is held most loosely.", "A separate calculation of its harmonic spectrum, by frozen waves, found no imaginary mode at its own wavevectors.", "The remaining notes are on the crystal's structure and ground state.", "The crystal lies 15 meV per atom above another structure of this formula, one built by analogy with a form of NiSnF₆, in space group R-3."]}, "run_times": {"this_property": ["Drawing of randomly displaced supercells: 3 s on 4 vCPUs (AMD EPYC).", "r²SCAN+U single point, 88 runs (spin-polarised): from 7 s (48 atoms, 6 k-points) to 50 s (64 atoms, 6 k-points) on 16 vCPUs, summing to 41 min.", "PBEsol+U single point, 2 runs (16 atoms, spin-polarised): 7 s (75 k-points) and 17 s (320 k-points) on 4 vCPUs (AMD EPYC).", "PBEsol+U relaxation (16 atoms, 75 k-points, spin-polarised, 6 steps): 12 s on 4 vCPUs (AMD EPYC).", "PBEsol+U single point with band energies (16 atoms, 320 k-points, bands at 69 k-points, spin-polarised): 18 s on 16 vCPUs (Intel Xeon).", "PBEsol+U single point with band energies (16 atoms, 320 k-points, bands at 10 k-points, spin-polarised): 30 s on 4 vCPUs (AMD EPYC).", "PBEsol+U DFPT permittivity and Born charges with their ground state (16 atoms, 75 k-points, further k-points of its own for the field's response, spin-polarised): 35 s on 16 vCPUs (Intel Xeon).", "phono3py and FourPhonon, phonon Boltzmann transport with three-phonon scattering and randomly sampled four-phonon processes, after a fit of force constants to given forces (16 atoms, 405 three-phonon q-points): 4.0 min on 16 vCPUs (Intel Xeon).", "Together these used 12 vCPU-hours."]}}